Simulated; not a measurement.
{"what": "The least recoil energy that knocks Si off a surface, as in sputtering and in the ion step of plasma atomic layer etching", "surface": "a rearranged form of bare β-Si₃N₄(0001)", "kick": "It's given to the Si atom, along the outward normal.", "series": "Other records change the material, its ending, the modifier, its coverage, the kicked atoms or the angle.", "method": "Born–Oppenheimer molecular dynamics in plane-wave PAW DFT, with r²SCAN in VASP, a cutoff of 400 eV and no dipole correction. It has Γ alone, Gaussian smearing of 0.08 eV, whose free energy it follows, and the PAW files H, N and Si.", "search": "The kicked atoms are given one common velocity, and the rest start still, at 0 K. Velocity Verlet moves them on VASP's forces, with no thermostat and a time step that keeps each move under about 0.1 Å. As bonds stretch, the electrons are solved again from spin-polarised starts, and a lower state is taken. A trial near the threshold then goes back to about where that state became the lower. The energy that it still gains is added to the outward motion of the kicked atoms and their ligands. A trial ends once the leading atom has turned back, or has come clear, with whatever it carries, by 2.5 Å more than the covalent radii's sum and at least 4 Å, or by 0.8 Å less once it's over the whole slab and pulled by under 0.2 eV/Å. One that does neither in 1.6 ps or 700 steps, or that nears the slab's next image, counts as not leaving. One that is clear counts as leaving if it has energy to spare. That is its kinetic energy along the normal, less the binding that remains and the numerical drift of the total energy, of which a hot molecule, or one with atoms that weren't kicked, is charged only its rise's share. The binding comes from the slab and the fragment calculated apart, each neutral and as it stands. Kicks are tried until one that takes it off and one that doesn't lie within 6%. That assumes that a stronger kick never does less, which can fail where the atom runs into others or can take them with it. Where that seemed likely, a weaker kick was tried too.", "limits": "This is one site and one direction, and counts only the first flight. What leaves is taken to be neutral, and the electrons stay in their lowest state that was found. Their total spin is free to change, which a real flight may be too quick for, and would then cost more. There are no vibrations, which would spread the threshold, and no spin–orbit coupling, which would lower it for a heavy open-shell atom. It isn't the ion energy at which sputtering begins, since an ion passes on only part of its energy, and that has to be turned outwards.", "check_against_measurements": "Three thresholds in r²SCAN were checked against electron-beam damage. A threshold's largest part is the energy to free an atom, which was checked by 24 elements' cohesive energies, without zero-point or spin–orbit terms. In r²SCAN those are a mean of 0.36 eV (6%) off, and the differences between elements 0.51 eV (25%), of which 94% have the right sign. The three thresholds meet the marks that were set beforehand, and those differences miss theirs, of 20%. Neither check has a surface of this sort, so it's unchecked.", "slab": "H₁₈N₆₀Si₄₅, over 150 Å². The slab was cut from the bulk crystal, with five atomic planes. Its lowest layers are held at the bulk's places, and their cut bonds are capped with H. Its top was annealed with the learned potential PET-MAD-S 1.6, and r²SCAN+rVV10 then chose among several forms. This is the cleaved face, whose threefold Si and twofold N atoms have states in the gap. The crystal's own narrow channels run straight through the slab, to its held back. All that, and any count in its name, describes the surface as it was first made. A further search with nothing added, on learned potentials and then in DFT, found a rearranged form, which is the start here. Its energy against the first, in eV a cell, is -1.51 in r²SCAN+rVV10, -1.93 in RPBE and -1.71 in rev-vdW-DF2. Back bonds broken: 3 Si–N. New ones: 9 Si–N. Pairs of tetrahedra that share an edge, which may be unusually reactive: 9, against 0 at first. A real surface needn't have this form. Its lattice is r²SCAN+rVV10's, from our DFT code. Its free atoms were relaxed in r²SCAN in VASP, to a largest force of 0.03 eV/Å.", "threshold_in_r²SCAN": {"eV": 17.4, "between_eV": [16.89, 17.81], "found": "as the middle of those two kicks, to within 2.7%", "the_Si_leaves_just_above_it_as": "SiN", "note": "After a kick of 16.89 eV, SiN turns back, with any bonds to the slab stretched far or broken. It then still has 2.3 eV of sideways motion, and wasn't followed further, so it might bounce off, and a kick under this threshold remove it in the end."}, "the_kicked_atoms": {"about": "In r²SCAN, before the kick. Bonds are judged by distance, up to 1.25 times the covalent radii's sum, but none is counted between a compound's cations, and only one for an H on a non-metal. Bader's charges scatter by about 0.1 e between like atoms.", "kicked_mass_Da": 28.1, "depth_of_the_Si_under_the_highest_atom_Å": 0.66, "bonds_to_the_rest_Å": {"Si–N": [1.63, 1.7, 1.76]}, "Bader_charges_e": {"the_kicked_Si": 2.9, "mean_of_the_atoms_that_hold_it": {"N": -2.22}}, "the_slab's_gap_on_these_k_points_eV": 3.23}, "frozen_removal_energy": {"about": "The energy to take the kicked atoms far away with every atom frozen, theirs and the slab's, as single points on the r²SCAN structure. The slab and the free atoms are each neutral, and each the lowest that a few starting spins led to. The other methods start from r²SCAN's electronic states, and only rVV10 has long-range dispersion. Nothing relaxes, so it's more than a desorption energy.", "eV": {"r²SCAN": 13.12, "r²SCAN+rVV10": 13.3, "PBEsol": 13.82, "RPBE": 12.21, "HSE06": 13.29}, "the_methods": "agree that it costs energy", "spread_eV": 1.62, "spread_%_of_r²SCAN's": 12.3, "moments_in_r²SCAN_μB": {"free Si": 2, "the slab that is left": 2.0}}, "trials_in_r²SCAN": [{"kick_eV": 16.01, "outcome": "the Si turned back", "after_fs": 101, "steps_calculated": 71, "highest_rise_Å": 4.47, "gained_by_changes_of_spin_state_eV": 0.11, "drift_of_the_total_energy_%_of_the_kick": 0.6}, {"kick_eV": 16.89, "outcome": "the Si turned back, while still moving fast sideways", "after_fs": 139, "steps_calculated": 95, "highest_rise_Å": 5.07, "gained_by_changes_of_spin_state_eV": 0.14, "drift_of_the_total_energy_%_of_the_kick": 0.9}, {"kick_eV": 17.81, "outcome": "SiN leaves", "after_fs": 107, "steps_calculated": 80, "highest_rise_Å": 5.36, "kinetic_energy_along_the_normal_eV": 1.48, "binding_that_remains_eV": 0.04, "spare_eV": 1.39, "gained_by_changes_of_spin_state_eV": 0.1, "drift_of_the_total_energy_%_of_the_kick": 0.4}, {"kick_eV": 18.88, "outcome": "SiN leaves", "after_fs": 94, "steps_calculated": 76, "highest_rise_Å": 5.46, "kinetic_energy_along_the_normal_eV": 2.17, "binding_that_remains_eV": 0.05, "spare_eV": 2.05, "gained_by_changes_of_spin_state_eV": 0.1, "drift_of_the_total_energy_%_of_the_kick": 0.4}], "the_slowest_flight_that_left": {"about": "In r²SCAN, after the kick of 17.81 eV. The rise, the kinetic energy and the pull are along the normal, for the centre of mass of the kicked atoms with any ligands that hung on them, less any that have broken away. Their moment is that within the PAW spheres, which hold only part of it.", "columns": ["fs", "rise_Å", "kinetic_energy_eV", "the_cell's_potential_energy_eV", "pull_back_eV_per_Å", "moment_μB"], "rows": [[4.96, 0.54, 15.85, 1.85, 5.35, 0.0], [10.27, 1.07, 14.06, 3.32, 3.15, 0.22], [14.92, 1.52, 12.62, 4.74, 3.6, 0.0], [20.92, 2.05, 10.17, 6.73, 5.38, 0.03], [27.77, 2.58, 7.27, 9.02, 5.35, 0.1], [34.46, 3.01, 5.13, 10.54, 4.44, 0.22], [44.06, 3.52, 3.09, 11.55, 3.82, 0.32], [58.09, 4.02, 0.87, 11.46, 5.72, 0.13], [76.22, 4.58, 3.44, 11.64, 3.77, 0.02], [87.84, 5.04, 1.34, 13.79, 4.13, 0.25]], "hardest_pull_eV_per_Å": 5.72, "at_a_rise_of_Å": 4.02, "as_SiN_comes_clear": {"angle_from_the_normal_deg": 46, "kinetic_energy_of_its_sideways_motion_eV": 1.58, "kinetic_energy_of_its_rotation_and_vibration_eV": 2.18, "kinetic_energy_of_the_slab_eV": 1.0, "largest_move_of_an_atom_of_the_slab_Å": 0.47}}, "least_energy_of_a_particle_that_could_give_the_kick": {"about": "By the kinematics of one elastic head-on collision, from the r²SCAN threshold. They hold only for one direct hit from behind the atom, as by an electron that has crossed a thin foil, and aren't thresholds for a plasma's ions.", "an_ion_eV": {"He": 39.7, "Ne": 17.8, "Ar": 17.9, "Kr": 23.1, "Xe": 29.9}, "an_electron_keV": 188.0}, "tests_of_the_method": {"The frozen removal energy in r²SCAN on a shifted 2×2 mesh": {"eV": 13.12, "difference_eV": -0.01, "difference_%": 0.0}}, "structure": {"about": "In Å, with atoms counted from 0.", "cell": [[13.158, 0.0, 0.0], [-6.579, 11.395, 0.0], [0.0, 0.0, 21.5]], "symbols": ["Si", "Si", "Si", "Si", "Si", "Si", "Si", "Si", "Si", "N", "N", "N", "N", "N", "N", "N", "N", "N", "N", "N", "N", "Si", "Si", "Si", "Si", "Si", "Si", "Si", "Si", "Si", "N", "N", "N", "N", "N", "N", "N", "N", "N", "N", "N", "N", "H", "H", "H", "H", "H", "H", "H", "H", "H", "H", "H", "H", "H", "H", "H", "H", "H", "H", "Si", "Si", "Si", "Si", "Si", "Si", "Si", "Si", "Si", "N", "N", "N", "N", "N", "N", "N", "N", "N", "N", "N", "N", "Si", "Si", "Si", "Si", "Si", "Si", "Si", "Si", "Si", "N", "N", "N", "N", "N", "N", "N", "N", "N", "N", "Si", "Si", "Si", "Si", "Si", "Si", "Si", "Si", "Si", "N", "N", "N", "N", "N", "N", "N", "N", "N", "N", "N", "N", "N", "N"], "positions": [[1.52, 2.207, 3.197], [1.52, 9.804, 3.197], [8.099, 6.006, 3.197], [3.908, 4.011, 3.197], [10.487, 0.212, 3.197], [-2.672, 7.809, 3.197], [1.152, 5.177, 3.197], [7.731, 1.378, 3.197], [7.731, 8.975, 3.197], [2.193, 3.798, 3.197], [8.772, 0.0, 3.197], [-4.386, 7.597, 3.197], [-0.203, 9.989, 3.197], [6.376, 6.19, 3.197], [-0.203, 2.392, 3.197], [4.609, 2.426, 3.197], [4.609, 10.023, 3.197], [-1.97, 6.225, 3.197], [-4.406, 10.375, 3.197], [2.173, 6.577, 3.197], [8.752, 2.779, 3.197], [5.059, 1.591, 4.649], [5.059, 9.188, 4.649], [-1.52, 5.39, 4.649], [-3.908, 11.183, 4.649], [2.672, 7.384, 4.649], [9.251, 3.586, 4.649], [-1.152, 10.017, 4.649], [5.427, 6.218, 4.649], [-1.152, 2.42, 4.649], [4.386, 0.0, 4.649], [4.386, 7.597, 4.649], [-2.193, 3.798, 4.649], [0.203, 5.205, 4.649], [6.782, 1.406, 4.649], [6.782, 9.003, 4.649], [1.97, 1.372, 4.649], [1.97, 8.969, 4.649], [8.549, 5.171, 4.649], [4.406, 4.818, 4.649], [10.985, 1.02, 4.649], [-2.173, 8.617, 4.649], [4.546, 1.866, 2.36], [4.546, 9.463, 2.36], [-2.033, 5.664, 2.36], [-3.89, 10.602, 2.359], [2.69, 6.803, 2.359], [9.268, 3.005, 2.359], [-0.657, 10.323, 2.36], [5.922, 6.525, 2.36], [-0.657, 2.727, 2.36], [1.971, 1.461, 2.0], [1.971, 9.058, 2.0], [8.55, 5.26, 2.0], [4.328, 4.775, 2.0], [10.907, 0.976, 2.0], [-2.251, 8.573, 2.0], [0.28, 5.159, 2.0], [6.859, 1.361, 2.0], [6.859, 8.958, 2.0], [1.441, 2.179, 6.114], [1.441, 9.777, 6.114], [8.02, 5.979, 6.113], [3.917, 4.001, 6.066], [10.497, 0.203, 6.066], [-2.662, 7.801, 6.066], [1.23, 5.111, 6.068], [7.809, 1.312, 6.068], [7.809, 8.909, 6.067], [2.232, 3.707, 6.085], [8.812, -0.091, 6.085], [-4.347, 7.505, 6.085], [-0.248, 10.093, 6.104], [6.331, 6.295, 6.104], [-0.248, 2.496, 6.104], [4.734, 2.447, 6.146], [4.735, 10.043, 6.146], [-1.845, 6.246, 6.146], [-4.386, 10.367, 6.102], [2.193, 6.569, 6.102], [8.772, 2.771, 6.102], [5.327, 1.724, 7.647], [5.327, 9.32, 7.647], [-1.252, 5.522, 7.647], [-3.886, 11.274, 7.575], [2.693, 7.475, 7.576], [9.272, 3.677, 7.575], [-1.207, 10.127, 7.566], [5.372, 6.329, 7.566], [-1.208, 2.53, 7.566], [4.414, 7.799, 7.794], [0.418, 4.921, 7.626], [6.997, 1.123, 7.626], [6.997, 8.72, 7.626], [1.612, 1.214, 7.514], [1.612, 8.811, 7.514], [8.192, 5.013, 7.513], [4.186, 5.1, 7.317], [10.765, 1.302, 7.317], [-2.393, 8.899, 7.317], [0.411, 0.406, 8.607], [0.411, 8.003, 8.607], [6.99, 4.206, 8.606], [4.402, 4.398, 8.89], [4.401, 11.994, 8.891], [-2.178, 8.196, 8.891], [1.668, 5.195, 8.841], [8.246, 1.398, 8.842], [-4.911, 8.994, 8.841], [9.416, 0.476, 9.496], [-1.064, 6.861, 8.727], [5.915, 5.509, 9.042], [-4.829, 10.684, 8.972], [5.515, 3.063, 8.728], [8.329, 3.088, 8.972], [2.838, 4.274, 9.497], [1.75, 6.886, 8.972], [5.515, 10.659, 8.727], [-2.165, 4.001, 7.793], [-0.664, 1.711, 9.042], [-3.742, 8.073, 9.497], [-0.664, 9.307, 9.041], [-2.165, 11.598, 7.794]], "held_atoms": [0, 1, 2, 3, 4, 5, 6, 7, 8, 9, 10, 11, 12, 13, 14, 15, 16, 17, 18, 19, 20, 21, 22, 23, 24, 25, 26, 27, 28, 29, 30, 31, 32, 33, 34, 35, 36, 37, 38, 39, 40, 41, 42, 43, 44, 45, 46, 47, 48, 49, 50, 51, 52, 53, 54, 55, 56, 57, 58, 59], "kicked_atoms": [106], "direction_of_the_kick": [0, 0, 1], "moves_of_over_0.2_Å_by_the_end_of_the_trial_at_17.81_eV": {"Si 83": [-0.18, -0.03, -0.08], "N 91": [-0.19, 0.01, -0.09], "N 97": [-0.07, -0.07, 0.36], "Si 103": [0.3, 0.08, 0.35], "Si 106": [1.84, 0.24, 5.36], "N 111": [0.2, 0.07, 0.09], "N 113": [0.15, 0.01, 0.14], "N 115": [1.18, 1.71, 3.35], "N 116": [0.02, 0.21, 0.04]}}, "run_times": ["r²SCAN relaxation in VASP (123 atoms): 305 s on 32 vCPUs (AMD EPYC).", "single point in VASP (r²SCAN), 6 runs (121 to 123 atoms): 78 to 705 s each on 32 vCPUs (AMD EPYC, Intel Xeon).", "single points of a free atom or molecule in VASP, in several spin states (r²SCAN), 3 runs (1 to 2 atoms): 33 to 55 s each on 16 vCPUs (AMD EPYC).", "a leg of a r²SCAN trajectory in VASP, 14 runs (123 atoms): 539 to 5,535 s each on 32 vCPUs (AMD EPYC, Intel Xeon).", "single points in VASP (r²SCAN, r²SCAN+rVV10, PBEsol, RPBE), 2 runs (122 to 123 atoms): 122 to 379 s each on 32 vCPUs (AMD EPYC).", "single points of a free atom or molecule in VASP, in several spin states (r²SCAN, r²SCAN+rVV10, PBEsol, RPBE) (1 atoms): 51 s on 16 vCPUs (AMD EPYC).", "r²SCAN single point in VASP, with Bader's charges by critic2 (123 atoms): 148 s on 32 vCPUs (AMD EPYC).", "single points in VASP (r²SCAN, HSE06), 2 runs (122 to 123 atoms): 410 to 1,046 s each on 32 vCPUs (AMD EPYC).", "single points of a free atom or molecule in VASP, in several spin states (r²SCAN, HSE06) (1 atoms): 46 s on 16 vCPUs (AMD EPYC)."]}